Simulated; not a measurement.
{"formula": "Sc4InBiO", "space_group": "Cmcm", "property": "plasma frequency and Fermi velocity", "method": {"name": "r²SCAN", "program": "The DFT code and BoltzTraP2 26.3.1", "known_error": "In our tests on 28 metals, its plasma frequencies missed the measured ones by 13% in the median and were mostly too high, most of all in the magnets Fe and FeSn, at 1.7 and 2.6 times the measured."}, "notes": ["BoltzTraP2 interpolated the bands from 2240 irreducible k-points. The sums over the Fermi surface are at 300 K, without spin–orbit coupling. The plasma frequency is Drude's, unscreened. All electrons are taken to have one mean free path λ, which isn't calculated. Correlations that make electrons heavier are left out.", "These are the figures of the magnetic order that is given, and can change much with that order."], "caution": "The crystal's structure or ground state is in some doubt; see the notes after the results.", "structure": {"cell": {"a": 6.124, "b": 15.417, "c": 6.125}, "sites": [["Sc", "4c", 0, 0.0857, 0.25], ["Sc", "4c", 0, 0.4085, 0.25], ["Sc", "8d", 0.25, 0.25, 0], ["In", "4c", 0, 0.8918, 0.25], ["Bi", "4c", 0, 0.6046, 0.25], ["O", "4c", 0, 0.2511, 0.25]], "relaxed_in": "r²SCAN", "starting_structure": "a calculated one from the Alexandria database"}, "values": {"plasma_frequency_eV": 2.1, "rms_fermi_velocity_1e5_m_per_s": 2.7, "resistivity_times_mean_free_path_1e-16_ohm_m2": 31.6, "lowest_plasma_frequency_eV": 1.88, "highest_plasma_frequency_eV": 2.27, "resistivity_times_mean_free_path_along_best_axis_1e-16_ohm_m2": 27.7, "resistivity_times_mean_free_path_along_worst_axis_1e-16_ohm_m2": 38.7, "spin_polarisation_of_current_percent": 28}, "ground_state": {"method": "r²SCAN", "program": "dft", "energy_above_hull_meV_per_atom": 81, "magnetic_order": "ferromagnetic"}, "notes_on_the_results": {"notes": ["The plasma frequency is 2.27 eV along c, 2.13 along a and 1.88 along b, with a root mean square of 2.10.", "The resistivity times λ is 27.7 × 10⁻¹⁶ Ω m² along c, 30.2 along a and 38.7 along b, with a harmonic mean of 31.6.", "The mean plasma frequency is 1.68 eV for the majority spin and 1.26 eV for the minority spin, which add in squares. In these sums the two spins have 0.30 and 0.18 states per eV and atom, with root-mean-square velocities of 2.72 and 2.68 × 10⁵ m/s. With one relaxation time, the current's spin polarisation is 28%, in favour of the majority spin.", "The remaining notes are on the crystal's structure and ground state.", "DFT often gives a metal weak moments that the real one lacks, so this one's may not be real."]}, "run_times": {"this_property": ["r²SCAN single point with band energies, 11 runs (14 atoms, 320 k-points, spin-polarised): from 41 s (bands at 150 k-points) to 2.6 min (bands at 747 k-points) on 16 vCPUs, summing to 13 min.", "BoltzTraP2, band interpolation and Boltzmann transport, 5 runs (14 atoms, 18 bands): from 5 s (335 irreducible k-points) to 38 s (2,240 irreducible k-points) on 4 vCPUs (AMD EPYC), summing to 63 s.", "Together these used 3.7 vCPU-hours."]}}